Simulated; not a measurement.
{"defect": "a dangling bond on Ge, backed by two Ge and one O", "passivant": "F", "place": "0.8 Å into the Ge from interface 1, the upper (001) face of Ge under Al₂O₃", "stack": "Al₂O₃ on Ge(001)", "series": ["one dangling bond's passivants (at H102, a dangling bond on Ge, backed by two Ge and one O) in a stack of Al₂O₃ on Ge(001), by the passivant", "F on the dangling bonds in a stack of Al₂O₃ on Ge(001)"], "model": "The clean cell has 242 atoms and is 11.4 × 11.4 Å in the plane. It repeats 17 Å of Ge and 13 Å of amorphous Al₂O₃, with no vacuum. The cell is a periodic stack of 17 Å of Ge(001), at its own r²SCAN lattice in the plane, and 13 Å of amorphous Al₂O₃, of about 3.1 g/cm³. The channel's two faces have 25 Ge–O and 4 Ge–H bonds, and 2 Ge–Ge between their own atoms. The film has just enough oxygen to close every shell. The learned potentials NEP89 and PET-MAD melted the film and cooled it over about 140 ps, with restraints that kept the faces' chosen bonds, the layers and a small dipole, and kept it from crystallising. It was chosen from several such quenches for a clean gap and a weak field in the channel, in r²SCAN. r²SCAN made and undid 12 defects in it, to let it settle, and relaxed its atoms and its period. A real interface has many local structures, and this is only one model. ", "method": "Plane-wave PAW DFT in our DFT code, with waves that fade out about a cutoff of 510 eV and end at 561, the one k-point (¼, ¼, ¼) and 0.01 eV of Gaussian smearing. The meta-GGA r²SCAN and the screened hybrid HSE06 each relaxed all the atoms, at a fixed lattice. The learned potential PET-MAD, which knows no charge, relaxed 11 starts of the bare defect and 40 with the passivant, and proposed their forms. Rough neutral single points, and then the relaxed states' orbitals, suggested which charges could be stable with the Fermi level between about -1.6 and 2.5 eV on HSE06's scale below. No charge past ±4 was tried, nor past ±2 in a cell that differs from the clean one only by an O atom or an added H. r²SCAN relaxed the likeliest forms, and any that were built by rule, with the charge +1, 0 or −1 when bare and 0 with the passivant. In each charge that the passivated one held, it also relaxed any new form among the lowest two that another learned potential found from those forms and 32 or more distortions. For the passivated defect that search had two rounds, whose starts and forms are counted together, repeats included. The second had more and other distortions, and handed up to twice as many forms to r²SCAN. HSE06 relaxed the lowest of them, and further starts. Each charge's lowest state was then solved again with a free spin and a search for lower electronic states. A charge counts only if it stays at the defect, and its periodic images are removed by this study's own solution of Komsa and Pasquarello's model for layered dielectrics. The single points are only of the charges that HSE06 holds. So small a cell can't show a shallow level. A layer's band edges are calculated apart, in the same functional on a k-mesh, and lined up by the potential at its inner atoms. They are the bulk material's, and lack a thin layer's confinement, though a monolayer's are those of the lone sheet. A crystal's have r²SCAN's shift from spin–orbit coupling, which nothing else has, and a glass's lie in the tails of its bands. No energy has vibrations or temperature.", "known_errors": "Against 10 measured activation energies of H₂'s reaction with dangling bonds and of the H's loss, with zero-point terms, HSE06 was 0.35 eV off on average (16% of their size). That missed our marks, but beat predicting no change between like cases. The others' mean misses were: HISS 0.36 eV (17%), r²SCAN 0.39 eV (18%). At the Si and Ge of a channel, its barriers counted from H₂ in the gas were on average 0.33 eV too low (21%), and its energies to free an H atom 0.48 eV too high (18%). Some of the measured barriers count from H₂ dissolved in the oxide, which could move that first error by 0.1 eV (6%) either way. Those are all in Si, SiGe, SiC or SiO₂, and no other material's, passivant's or step's energy was checked. r²SCAN's anharmonic X–H stretches were on average 2.6% from 12 measured ones, some of them on free surfaces. That failed our check, as it did no better between like cases than predicting no change. Against 10 measured levels of dangling bonds at Si and SiC under SiO₂, HSE06 was 0.58 eV off on average (28% of the gap). That failed our check, as it did no better between like cases than predicting no change. On Si its +1/0 levels were on average 0.31 eV too low (28%), and its 0/−1 levels 0.13 eV too high (12%). On SiC those of a C adatom over a second-layer C, which may not be the measured centre, were 2.01 eV too high (62%). Against 46 measured levels of main-group defects in bulk crystals, placed in the middle of such stacks' channels, HSE06 gave a value for 43, and was 0.13 eV off on average (7% of the gap). That missed our marks, but beat predicting no change between like cases. Against 24 measured levels of transition metals placed likewise, HSE06 was 0.18 eV off on average (13% of the gap). That passed our check. Against 9 measured levels in insulators, which are less surely assigned, HSE06 gave a value for 7, and was 0.54 eV off on average (8% of the insulator's calculated gap), mostly too low. That missed our marks, but beat predicting no change between like cases. Against 36 measured valence offsets at insulators, HSE06 was 0.73 eV off on average (36% of their size), mostly too low. That missed our marks, but beat predicting no change between like cases. HSE06's isotropic hyperfine couplings were a median of 22% from 9 measured ones. That missed our marks, but beat predicting no change between like cases. This stack's HSE06 barrier for holes from Ge into amorphous Al₂O₃, as a mean over its interfaces, is 0.90 eV (28%) under one laboratory's measurement. A 4×4 k-mesh moved r²SCAN's formation energies of seven defects by up to 0.03 eV (about 1%) in a stack on Si that is 12 Å wide, and a Si vacancy's by 0.18 eV (about 5%) in one of 11 Å. The search for forms had one round unless the method says two, and it can miss a lower one, above all in a glass. After one round, a harder search put some charge over 0.1 eV lower in r²SCAN in 18 of 70 random defects, by 0.55 eV on average (19% of those formation energies) and up to 1.3. After two, a third round did so in 8 of 50 others, by 0.47 eV on average (23% of those formation energies) and up to 1.0. A state with fewer than two unpaired electrons had our DFT code's light search for lower electronic states, and its standard one lowered none of 180 such states. In 139 defects, VASP's r²SCAN levels on the same structures differed by 0.02 eV on average (0.8% of the first layer's HSE06 gap). In 73 cases drawn at random, a wider search from another seed found a passivated form over 0.1 eV lower in r²SCAN for 21, by up to 3.44 eV (74% of its binding energy). In 69 cases, VASP's r²SCAN binding energy on the same structures differed by 0.03 eV on average (0.5%).", "notes": ["The stack was built round an H atom at this site, so a larger passivant may have less room than one that was there as the insulator grew.", "In each charge the search preferred forms in which the passivant stays as a cap on that atom. One with other bonds can be lower.", "In HSE06 the passivant isn't only a cap, as it also bonds to other atoms: in charge 0, Al133. Such a charge's energies aren't those of one bond.", "The lone interstitial: In HSE06's charge +1 it brings the new bonds Ge51–F243 and Ge60–F243. In HSE06's charge −1 it makes no bond.", "Bare: At a level outside the gap of Ge, one of the two charges would in time give its carrier to those bands. It stays at the defect here, since this thin cell's gap is wider or its own atoms hold it.", "With the passivant: No other charge was run, as no form had an orbital at the defect that could take one in that range. This cell can't show a shallow level."], "conventions": "Edges, levels and orbitals count from each functional's own valence edge of Ge, where that layer comes nearest to the bare defect, though a lone interstitial inside that layer counts from the edge at its own place. A built-in field makes that edge vary with depth, which moves any energy that changes the charge. A binding energy is what it takes to remove the passivant, and a reaction energy is negative where passivation gives energy off. An energy at an edge or at mid-gap has the Fermi level there in Ge, and each defect in its lowest held charge. Atoms keep their numbers in the clean stack, added ones follow those, and z runs across the layers. Each near atom is at its periodic image nearest the defect, so a bond may cross the cell's edge. An IAO charge is an atom's charge in our DFT code's intrinsic atomic orbitals.", "band_edges_eV": {"HSE06": {"Ge": {"valence": 0.0, "conduction": 0.67}, "amorphous Al₂O₃": {"valence": -2.28, "conduction": 3.16}}, "HISS": {"Ge": {"valence": 0.0, "conduction": 0.93}, "amorphous Al₂O₃": {"valence": -2.7, "conduction": 3.81}}, "TASK": {"Ge": {"valence": 0.0, "conduction": 0.73}, "amorphous Al₂O₃": {"valence": -1.81, "conduction": 4.3}}, "r²SCAN": {"Ge": {"valence": 0.0, "conduction": 0.26}, "amorphous Al₂O₃": {"valence": -1.65, "conduction": 2.72}}, "G₀W₀ from HSE06, in the bulk crystal, on HSE06's scale, with no like correction to the defect's levels": {"known_error": "G₀W₀'s edges aren't shown to be better than the hybrids'.", "Ge": {"valence": -0.51, "conduction": 0.27}}}, "binding_energy_eV": {"against a free F atom": {"with both in charge 0": {"HSE06": 4.94, "HISS": 5.1, "r²SCAN": 5.11}, "at the valence edge": {"HSE06": 4.94, "HISS": 5.1, "r²SCAN": 5.01}, "at mid-gap": {"HSE06": 4.71, "HISS": 4.94, "r²SCAN": 4.88}, "at the conduction edge": {"HSE06": 4.37, "HISS": 4.47, "r²SCAN": 4.75}}, "against interstitial F, as found at one place 7.1 Å into the Ge": {"at the valence edge, where HSE06 gives that the charge +1": {"HSE06": 2.59, "r²SCAN": 2.28}, "at mid-gap, where HSE06 gives that the charge −1": {"HSE06": 2.13, "r²SCAN": 2.02}, "at the conduction edge, where HSE06 gives that the charge −1": {"HSE06": 1.46, "r²SCAN": 1.75}}}, "reaction_energy_at_mid-gap_eV": {"exchanging atoms with F₂ molecules": {"HSE06": -3.93, "HISS": -4.29, "r²SCAN": -4.02}, "from HF, giving off 1/2 H₂": {"HSE06": -1.02, "HISS": -1.25, "r²SCAN": -1.21}}, "effect on the gap of Ge": {"bare, it has a deep level in the gap; with the passivant, it is neutral across the gap": ["HSE06", "HISS"], "bare, it has the charge −1 across the gap, as a fixed charge or an ionised acceptor; with the passivant, it is neutral across the gap": ["r²SCAN"]}, "lowest_held_charges_as_the_Fermi_level_rises_through_that_gap": {"bare": {"HSE06": ["0", "−1"], "HISS": ["0", "−1"], "TASK": ["−1"], "r²SCAN": ["−1"]}, "passivated": {"HSE06": ["0"], "HISS": ["0"], "r²SCAN": ["0"]}}, "charge_transition_levels_eV": {"bare": {"+1/0": {"HSE06": -0.36, "HISS": -0.29, "TASK": -0.64}, "0/−1": {"HSE06": 0.1, "HISS": 0.31, "TASK": -0.12, "r²SCAN": -0.1}}, "passivated": "No deep level was found."}, "agreement_of_the_functionals": {"spread_of_the_binding_energy_at_mid-gap": "0.23 eV, or 5% of HSE06's binding energy", "all_give_the_reaction_with_the_elements_one_sign": true, "all_give_one_effect_on_the_gap": false}, "bare_at_mid-gap_in_HSE06": [{"charge": "−1", "net_spin_moment_mu_B": 0, "atoms": [{"atom": "Ge91", "bonds_angstrom": {"O99": 2.01, "Ge88": 2.457, "Ge81": 2.457}, "bond_angles_degrees": [98.0, 99.0, 107.8], "iao_charge": 0.19, "iao_charge_in_the_clean_stack": 0.47}], "largest_move_of_a_host_atom_angstrom": {"within 5 Å": 0.41, "beyond": 0.03}, "localised_orbitals": [{"eV": -0.27, "spin": "both", "filling": 1.0, "share_on_the_near_atoms": 0.66, "largest_shares": {"Ge91": 0.29, "Ge88": 0.09, "Ge81": 0.07}}], "included_correction_for_periodic_images_eV": 0.06}], "passivated_in_HSE06": [{"charge": "0", "net_spin_moment_mu_B": 0, "atoms": [{"atom": "F243", "bonds_angstrom": {"Ge91": 1.835, "Al133": 1.909}, "bond_angles_degrees": [102.9], "iao_charge": -0.47}, {"atom": "Ge91", "bonds_angstrom": {"O99": 1.813, "F243": 1.835, "Ge81": 2.411, "Ge88": 2.411}, "bond_angles_degrees": [84.7, 95.9, 109.6, 112.8, 114.1, 129.6], "iao_charge": 0.84, "iao_charge_in_the_clean_stack": 0.47}], "new_bonds_angstrom": {"Ge91–F243": 1.83, "Al133–F243": 1.91}, "largest_move_of_a_host_atom_angstrom": {"within 5 Å": 0.41, "beyond": 0.09}, "included_correction_for_periodic_images_eV": 0.0, "near_atoms_angstrom": {"F243": [-0.45, -0.21, 0.77], "Ge91": [0.45, 0.21, -0.77], "O99": [1.53, 1.18, 0.31], "Al133": [0.58, 0.69, 2.11], "Ge88": [-1.33, 1.52, -1.74], "Ge81": [1.69, -1.63, -1.72], "O198": [1.48, -0.86, 2.45], "O182": [-0.86, 0.2, 3.16], "O206": [0.88, 2.29, 2.61], "Ge92": [2.71, 2.53, -0.21], "Al237": [1.62, -2.76, 2.26], "O223": [-0.15, -2.89, 2.71], "Ge80": [-2.67, -0.1, -3.02], "Al161": [-0.38, -1.39, 3.8], "Ge73": [0.04, -3.03, -2.89], "O98": [-4.0, 1.33, 0.34], "Ge75": [0.15, 2.96, -3.03], "Ge76": [3.05, -0.09, -3.07], "Al242": [-1.76, 1.5, 4.05]}}], "run_times": ["r²SCAN relaxation in our DFT code, 20 runs (241 to 243 atoms): 102 to 802 s each on 16 vCPUs (AMD EPYC, AMD EPYC 9755, Intel Xeon, Intel Xeon 6975P-C).", "search of the defect's forms with the learned potential PET-MAD, 5 runs (241 to 243 atoms): 105 to 272 s each on 16 vCPUs (AMD EPYC, Intel Xeon).", "r²SCAN single point with a search for lower states in our DFT code, 6 runs (241 to 243 atoms): 150 to 480 s each on 16 vCPUs (AMD EPYC, Intel Xeon).", "r²SCAN rough single points on the proposed forms in our DFT code, 8 runs (241 to 243 atoms): 81 to 324 s each on 16 vCPUs (AMD EPYC, AMD EPYC 9755, AMD EPYC 9R45, Intel Xeon, Intel Xeon 6975P-C).", "HSE06 relaxation in our DFT code, 5 runs (242 to 243 atoms): 231 to 1,623 s each on 32 vCPUs (AMD EPYC, Intel Xeon).", "HSE06 single point with a search for lower states in our DFT code, 3 runs (242 to 243 atoms): 46 to 51 s each on one H100.", "HSE06 relaxation in our DFT code, 3 runs (241 atoms): 19 to 28 s each on one H100.", "HSE06 single point with a search for lower states in our DFT code, 3 runs (241 atoms): 44 to 47 s each on one H200.", "HISS single point with a search for lower states in our DFT code, 3 runs (241 to 242 atoms): 62 to 75 s each on one H100.", "HISS single point with a search for lower states in our DFT code, 2 runs (241 to 242 atoms): 70 to 83 s each on one H200.", "TASK single point with a search for lower states in our DFT code, 4 runs (241 to 242 atoms): 160 to 473 s each on 16 vCPUs (AMD EPYC).", "relaxations with a learned potential, and not DFT, 6 runs (242 to 243 atoms): 3 to 11 s each on one shared H100.", "HSE06 single point with a search for lower states in our DFT code (242 atoms): 1,117 s on 32 vCPUs (Intel Xeon).", "r²SCAN relaxation in our DFT code (242 atoms): 11 s on one H100."]}